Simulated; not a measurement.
{"material": "Mo3S3Br", "space_group": "R-3 (148)", "method": "Plane-wave PAW DFT in our DFT code, on a perfect, fully ordered crystal, which may really be disordered, or stable only at another pressure or temperature. The main method, r²SCAN, relaxed it at 0 K within its space group, and searched its primitive cell for a lower electronic or magnetic state. Its Fermi surface is in r²SCAN, PBEsol, LAK (the meta-GGA of Lebeda, Aschebrock and Kümmel), HSE06 and r²SCAN with spin–orbit coupling, all from that structure and any moments, with no further search. Spin–orbit coupling is left out unless it's named. The interpolated bands were cut into sheets at a row of energies, for a thermal mean at 295 K, and Chambers's formula was summed over the electrons' semiclassical orbits on them, without magnetic breakdown. Except in any section on phonons, the scattering isn't calculated. Every state is assumed to have either the same mean free path λ or the same relaxation time, whose size then cancels from the weak-field Hall coefficient.", "definitions": "The Hall tensor R is that of E = (R B) × J, and is negative for electrons. Its mean is a third of its trace. The Hall density is 1/|eR|, from that mean, and counts the carriers only for a single round pocket. ρλ is the resistivity times an equal path, and its mean is that of the mean conductivity. The Hall mobility is the size of the mean R over the mean resistivity, so in an anisotropic metal it mixes directions. It's left out where the anisotropy is extreme, or puts it above the mobility for every choice of axes. The ballistic conductance is per area of the named plane. x lies along a, y in the plane of a and b, and z at right angles to both.", "tests": "Our tests, as shares of a Hall tensor's largest component (or of 0.5e-10 m³/C, if that is more), for assumed scattering: in the main method, finer meshes and sheets moved about 4,000 metals' tensors at 0 K by a median 0.3%, about one in 100 by over 10%, and the worst by 56%. Our own sum over the triangles stands in for the orbits where the usual sheets failed, where ρλ differs over tenfold between directions, or where the tensors at 0 and 295 K lie very far apart. In PBEsol, VASP with BoltzTraP2 repeated 131 cells of up to 8 atoms within a median 2.5% for equal paths and 5% for equal times, though a tenth were over about 20% off, and the worst 73%. The finer settings moved the mean transverse magnetoresistance at 100 T nm by a median 0.3% of itself and up to 20%, where it's over 0.001%. HSE06's k-mesh is twice as coarse as the others', and neither it nor the phonons' meshes were tested.", "lab_check": "Our Hall coefficients missed their lab check, which was fixed beforehand for equal paths. In 15 nonmagnetic compounds at room temperature, two of them silicides and none an aluminide, the main method's differed from the measured ones by a median 59%, with one sign wrong, and 5 of 14 elements' signs were wrong too. For equal times the compounds' differed by 57%, with no sign wrong. With the phonons' own scattering they differed by 39%, with no sign wrong, in the 14 that gave a value. Most of the measurements are of films or were read off figures, and three doubtful ones were left out. Other studies of three of our worst misses, which we looked for only afterwards, differ from those used by up to tenfold and lie nearer to ours, so these figures may overstate our errors up to twofold.", "doubts": ["Some of these results are doubtful; see the notes after them."], "with_the_phonons'_scattering": "Its phonons weren't calculated, so its stability is unchecked too.", "Hall_coefficient_at_295_K_for_assumed_scattering_1e-10_m3_C": {"r²SCAN": {"equal_mean_free_paths": {"field along a": 2.42, "field along c": -0.615, "mean": 1.41}, "equal_relaxation_times": {"field along a": 4.47, "field along c": 2.51, "mean": 3.82}}, "PBEsol": {"equal_mean_free_paths": {"field along a": 2.33, "field along c": -1.17, "mean": 1.16}, "equal_relaxation_times": {"field along a": 3.93, "field along c": 2.55, "mean": 3.47}}, "LAK": {"equal_mean_free_paths": {"field along a": 2.87, "field along c": 0.704, "mean": 2.15}, "equal_relaxation_times": {"field along a": 5.04, "field along c": 2.87, "mean": 4.31}}, "HSE06": {"equal_mean_free_paths": {"field along a": 0.733, "field along c": -4.03, "mean": -0.854}, "equal_relaxation_times": {"field along a": 6.79, "field along c": 8.27, "mean": 7.29}}, "r²SCAN with spin–orbit coupling": {"equal_mean_free_paths": {"field along a": 2.47, "field along c": 0.452, "mean": 1.8}, "equal_relaxation_times": {"field along a": 6.0, "field along c": 6.1, "mean": 6.04}}}, "its_mean_for_equal_paths": {"sign": "The methods disagree on its sign.", "range_across_methods_1e-10_m3_C": 3.0, "as_percent_of_their_mean_size": 200.0, "equal_times_give_the_opposite_sign_in": ["HSE06"]}, "from_that_mean": {"r²SCAN": {"sign": "as of holes", "Hall_density_1e22_per_cm3": 4.42, "Hall_density_per_atom": 0.883, "Hall_mobility_for_each_nm_of_path_cm2_V_s": 0.379}, "PBEsol": {"sign": "as of holes", "Hall_density_1e22_per_cm3": 5.39, "Hall_density_per_atom": 1.08, "Hall_mobility_for_each_nm_of_path_cm2_V_s": 0.314}, "LAK": {"sign": "as of holes", "Hall_density_1e22_per_cm3": 2.91, "Hall_density_per_atom": 0.581, "Hall_mobility_for_each_nm_of_path_cm2_V_s": 0.573}, "r²SCAN with spin–orbit coupling": {"sign": "as of holes", "Hall_density_1e22_per_cm3": 3.47, "Hall_density_per_atom": 0.694, "Hall_mobility_for_each_nm_of_path_cm2_V_s": 0.446}}, "by_band_in_r²SCAN_for_equal_paths": {"about": "The bands near the Fermi level, upwards in energy, but for those with next to no part. Two that a screw axis sticks together on a face of the zone count as one.", "bands": [{"percent_of_the_conductivity": 0.2, "part_of_the_mean_Hall_coefficient_1e-10_m3_C": 0.136}, {"percent_of_the_conductivity": 51.7, "part_of_the_mean_Hall_coefficient_1e-10_m3_C": 7.64}, {"percent_of_the_conductivity": 48.1, "part_of_the_mean_Hall_coefficient_1e-10_m3_C": -6.36}]}, "magnetoresistance": {"about": "The rise of the resistivity in a field, in % and to no finer than 0.001, for equal paths. It depends only on the field times the path. A mean is over fields and currents along x, y and z. These values have no lab check.", "transverse_mean": {"r²SCAN": {"100 T nm": 1.4, "1000 T nm": 36.0}, "PBEsol": {"100 T nm": 1.5, "1000 T nm": 37.0}, "LAK": {"100 T nm": 1.3, "1000 T nm": 34.0}, "HSE06": {"100 T nm": 1.2, "1000 T nm": 35.0}, "r²SCAN with spin–orbit coupling": {"100 T nm": 0.99, "1000 T nm": 33.0}}, "longitudinal_mean": {"r²SCAN": {"100 T nm": 1.2, "1000 T nm": 25.0}, "PBEsol": {"100 T nm": 1.3, "1000 T nm": 26.0}, "LAK": {"100 T nm": 1.1, "1000 T nm": 24.0}, "HSE06": {"100 T nm": 0.91, "1000 T nm": 20.0}, "r²SCAN with spin–orbit coupling": {"100 T nm": 0.77, "1000 T nm": 20.0}}, "in_r²SCAN_at_100_T_nm": {"field along x": {"current along x": 1.1, "current along y": 1.4, "current along z": 1.4}, "field along y": {"current along x": 1.4, "current along y": 1.1, "current along z": 1.4}, "field along z": {"current along x": 1.6, "current along y": 1.6, "current along z": 1.6}}}, "Fermi_surface": {"r²SCAN": {"rho_lambda_1e-16_ohm_m2": {"along a": 36.3, "along c": 39.3, "mean": 37.2}, "mean_speed_1e5_m_s": 1.69, "ballistic_conductance_1e15_S_m2": {"(0001)": 0.191, "(10-10)": 0.203, "(11-20)": 0.206, "(10-11)": 0.201}}, "PBEsol": {"rho_lambda_1e-16_ohm_m2": {"along a": 36.2, "along c": 38.5, "mean": 36.9}, "mean_speed_1e5_m_s": 1.65, "ballistic_conductance_1e15_S_m2": {"(0001)": 0.195, "(10-10)": 0.205, "(11-20)": 0.208, "(10-11)": 0.202}}, "LAK": {"rho_lambda_1e-16_ohm_m2": {"along a": 36.3, "along c": 40.1, "mean": 37.5}, "mean_speed_1e5_m_s": 1.68, "ballistic_conductance_1e15_S_m2": {"(0001)": 0.186, "(10-10)": 0.202, "(11-20)": 0.205, "(10-11)": 0.2}}, "HSE06": {"rho_lambda_1e-16_ohm_m2": {"along a": 37.1, "along c": 59.2, "mean": 42.4}, "mean_speed_1e5_m_s": 2.32, "ballistic_conductance_1e15_S_m2": {"(0001)": 0.138, "(10-10)": 0.193, "(11-20)": 0.192, "(10-11)": 0.171}}, "r²SCAN with spin–orbit coupling": {"rho_lambda_1e-16_ohm_m2": {"along a": 38.4, "along c": 44.6, "mean": 40.2}, "mean_speed_1e5_m_s": 1.62, "ballistic_conductance_1e15_S_m2": {"(0001)": 0.169, "(10-10)": 0.191, "(11-20)": 0.193, "(10-11)": 0.186}}}, "at_0_K": {"Hall_coefficient_1e-10_m3_C": {"r²SCAN": {"equal_mean_free_paths": {"field along a": -0.815, "field along c": -4.06, "mean": -1.9}, "equal_relaxation_times": {"field along a": 3.22, "field along c": 0.295, "mean": 2.24}}, "HSE06": {"equal_mean_free_paths": {"field along a": -1.61, "field along c": -10.3, "mean": -4.5}, "equal_relaxation_times": {"field along a": 6.57, "field along c": 6.31, "mean": 6.49}}, "r²SCAN with spin–orbit coupling": {"equal_mean_free_paths": {"field along a": -2.49, "field along c": -5.51, "mean": -3.5}, "equal_relaxation_times": {"field along a": 6.05, "field along c": 4.62, "mean": 5.57}}}, "largest_change_of_a_component_with_finer_meshes_and_sheets_in_r²SCAN": {"equal_mean_free_paths": {"1e-10_m3_C": 0.009, "percent_of_the_largest_component": 0.2}, "equal_relaxation_times": {"1e-10_m3_C": 0.019, "percent_of_the_largest_component": 0.6}}}, "copper_calculated_likewise": {"Hall_coefficient_at_295_K_1e-10_m3_C": {"with_the_phonons'_scattering": {"r²SCAN": -0.399, "PBEsol": -0.389, "RPBE": -0.477}, "equal_mean_free_paths": {"r²SCAN": -0.357, "PBEsol": -0.358, "LAK": -0.35, "HSE06": -0.375}, "equal_relaxation_times": {"r²SCAN": -0.452, "PBEsol": -0.453, "LAK": -0.444, "HSE06": -0.472}}, "transverse_magnetoresistance_at_100_T_nm_percent": {"r²SCAN": 0.027, "PBEsol": 0.027, "LAK": 0.027, "HSE06": 0.028}}, "structure_in_r²SCAN": {"conventional_cell": {"lengths_A": [9.6334, 9.6334, 10.435], "angles_deg": [90.0, 90.0, 120.0]}, "primitive_vectors_A": [[4.8167, 2.7809, 3.4783], [-4.8167, 2.7809, 3.4783], [0.0, -5.5619, 3.4783]], "fractional_sites": [["Mo", 0.4072, 0.5502, 0.2265], ["Mo", 0.2265, 0.4072, 0.5502], ["Mo", 0.5502, 0.2265, 0.4072], ["Mo", 0.5928, 0.4498, 0.7735], ["Mo", 0.7735, 0.5928, 0.4498], ["Mo", 0.4498, 0.7735, 0.5928], ["S", 0.2858, 0.6202, 0.8685], ["S", 0.8685, 0.2858, 0.6202], ["S", 0.6202, 0.8685, 0.2858], ["S", 0.7142, 0.3798, 0.1315], ["S", 0.1315, 0.7142, 0.3798], ["S", 0.3798, 0.1315, 0.7142], ["Br", 0.1899, 0.1899, 0.1899], ["Br", 0.8101, 0.8101, 0.8101]]}, "notes_on_the_results": {"doubts": ["In HSE06 the program warned of a possible lower state, with a gap or unpaired spins, though true metals can get that warning too. None was searched for.", "For a field along at least one axis, the Hall coefficient's sign depends on the scattering.", "In r²SCAN its bands' parts of the mean Hall coefficient for equal paths nearly cancel, so unequal scattering could change even its sign."]}, "run_times": ["r²SCAN relaxation of the crystal, with a search for lower electronic states, in our DFT code (14 atoms): 123 s on 32 vCPUs (AMD EPYC).", "r²SCAN Fermi sheets at 295 K, with their orbits in a magnetic field, in our DFT code (14 atoms): 136 s on 16 vCPUs (Intel Xeon).", "r²SCAN Fermi sheets at 0 K, with their orbits in a magnetic field, in our DFT code, 2 runs (14 atoms): 29 to 132 s each on 16 vCPUs (AMD EPYC, Intel Xeon).", "PBEsol Fermi sheets at 295 K, with their orbits in a magnetic field, in our DFT code (14 atoms): 71 s on 16 vCPUs (AMD EPYC).", "LAK Fermi sheets at 295 K, with their orbits in a magnetic field, in our DFT code (14 atoms): 106 s on 16 vCPUs (AMD EPYC).", "HSE06 Fermi sheets at 295 K, with their orbits in a magnetic field, in our DFT code (14 atoms): 68 s on 16 vCPUs (AMD EPYC).", "HSE06 Fermi sheets at 0 K, with their orbits in a magnetic field, in our DFT code (14 atoms): 44 s on 16 vCPUs (AMD EPYC).", "r²SCAN with spin–orbit coupling Fermi sheets at 295 K, with their orbits in a magnetic field, in our DFT code (14 atoms): 235 s on 16 vCPUs (Intel Xeon).", "r²SCAN with spin–orbit coupling Fermi sheets at 0 K, with their orbits in a magnetic field, in our DFT code (14 atoms): 183 s on 16 vCPUs (Intel Xeon)."]}